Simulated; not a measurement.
{"formula": "Cs2BeCl4", "space_group": "Pnma", "property": "Bader charges", "method": {"name": "r²SCAN+rVV10, with Bader's analysis of the density", "program": "our DFT code", "known_error": "In our tests on over 100 crystals, our DFT code's and VASP's mean charges of an element differed by 0.01 e in the median, and by about 0.3 e at most, in perchlorates, where our DFT code's match a calculation with all the electrons."}, "notes": ["A Bader charge is not an oxidation state: in a salt it's usually smaller, and in an alloy it also counts how the atoms share the space.", "Our own script averages the atoms' charges, and gives any maximum of the density on a bond between two like atoms of a non-metal or metalloid to those atoms.", "The remaining notes are on the crystal's structure and ground state.", "The gap of a halide in r²SCAN+rVV10 is typically 25 to 35% too narrow, by our tests."], "values": {"mean_charges_e": {"Cs": 0.87, "Be": 1.72, "Cl": -0.87}, "mean_basin_volumes_Å3": {"Cs": 37.0, "Be": 1.8, "Cl": 33.3}}, "structure": {"cell": {"a": 9.583, "b": 7.092, "c": 12.303}, "sites": [["Cs", "4c", 0.0276, 0.25, 0.1724], ["Cs", "4c", 0.3472, 0.25, 0.8968], ["Be", "4c", 0.2522, 0.25, 0.5827], ["Cl", "4c", 0.1939, 0.25, 0.424], ["Cl", "4c", 0.4634, 0.25, 0.6034], ["Cl", "8d", 0.1716, 0.0162, 0.6536]], "relaxed_in": "r²SCAN+rVV10", "starting_structure": "a calculated one from the Materials Project"}, "ground_state": {"method": "r²SCAN+rVV10", "program": "our DFT code", "energy_above_hull_meV_per_atom": 0, "magnetic_order": "none"}, "run_times": {"this_property": ["Our DFT code, r²SCAN+rVV10 single point with Bader charges (28 atoms, 48 k-points): 13 s on 16 vCPUs (AMD EPYC)."]}}